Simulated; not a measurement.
{"formula": "CsAsTeO6", "space_group": "P312", "property": "relaxed structure and formation energy", "method": {"name": "r²SCAN", "program": "dft", "known_error": "On oxides and halides in our tests, it missed measured formation enthalpies by 0.07 eV per atom and volumes by 1% on average. Its competing phases and elements may have used any of our builds. Put on one zero, their energies agreed within 0.13 meV per atom in nine of ten, but about one magnetic run in fifty ended in another state."}, "notes": ["A learned potential took the relaxation's first steps, and DFT finished it. No distortion of lower symmetry was looked for, except any that an order of spins or orbitals brings, so the crystal may be unstable against one.", "The values with spin–orbit coupling rest on a further run, with no atom moved. All the others leave it out.", "The hull is built from a list of measured and predicted phases of these elements, in the same method. Most of those were relaxed by a learned potential and then loosely by DFT, which in a few left the potential's cell as it was.", "Our list of phases has no other structure of this formula, so none was compared.", "The gap in r²SCAN is typically 20 to 30% too narrow, by our tests."], "structure": {"cell": {"a": 5.029, "c": 6.883}, "sites": [["Cs", "1a", 0, 0, 0], ["As", "1d", "1/3", "2/3", 0.5], ["Te", "1f", "2/3", "1/3", 0.5], ["O", "6l", 0.0131, 0.3902, 0.6551]], "relaxed_in": "r²SCAN", "before_relaxation": {"source": "a calculated one from the Alexandria database", "space_group": "P312", "cell": {"a": 5.111, "c": 6.926}, "sites": [["Cs", "1a", 0, 0, 0], ["As", "1d", "1/3", "2/3", 0.5], ["Te", "1f", "2/3", "1/3", 0.5], ["O", "6l", 0.0124, 0.3922, 0.6578]]}}, "values": {"formation_energy_eV_per_atom": -1.402, "energy_above_hull_meV_per_atom": 0, "cohesive_energy_eV_per_atom": 3.94, "band_gap_eV": 3.71, "gap_is_direct": false, "least_direct_gap_eV": 3.95, "density_g_per_cm3": 4.75, "volume_Å3_per_atom": 16.75, "magnetic_order": "none", "formation_energy_with_spin_orbit_eV_per_atom": -1.394, "band_gap_with_spin_orbit_eV": 3.71, "least_direct_gap_with_spin_orbit_eV": 3.95, "dimensions_of_bonding": 3, "is_polar": false, "nearest_neighbours_Å": {"As–O": 1.85, "Te–O": 1.94, "Cs–O": 3.06}, "neighbours": {"Cs": "6 O at 3.06 Å [6 more O at 3.90 Å]", "As": "6 O at 1.85 Å [AsO₆ octahedron, angles 82 to 99°]", "Te": "6 O at 1.94 Å [TeO₆ octahedron, angles 78 to 99°]", "O": "1 As at 1.85 Å, 1 Te at 1.94 Å (As–O–Te 100°) and 1 Cs at 3.06 Å"}, "lowest_mixture_of_other_formulas": [{"formula": "CsTe2O6", "space_group": "R-3m", "share_of_atoms": 0.5, "formation_energy_eV_per_atom": -1.29, "structure_is_from": "the Materials Project"}, {"formula": "CsAs3O8", "space_group": "C2/c", "share_of_atoms": 0.333, "formation_energy_eV_per_atom": -1.452, "structure_is_from": "the Materials Project"}, {"formula": "CsAsO3", "space_group": "P2_1/c", "share_of_atoms": 0.139, "formation_energy_eV_per_atom": -1.674, "structure_is_by_analogy": true}, {"formula": "O2", "space_group": "C2/m", "share_of_atoms": 0.028, "formation_energy_eV_per_atom": -0.028, "structure_is_from": "the Materials Project"}], "energy_above_that_mixture_meV_per_atom": -40}, "notes_on_the_results": {"notes": ["Through its 6 O, As shares edges with 3 Te. Through its 6 O, Te shares edges with 3 As. That count leaves out Cs.", "The formation energy is relative to bcc Cs, black As (not its usual form), trigonal Te and O₂ molecules.", "The relaxed crystal is itself among the listed phases, one from Alexandria.", "No moments survive from a start with parallel spins.", "The band gap is indirect, from a point near k = (0.34, 0.31, 0.33) to Γ. The least direct gap lies at Γ. Here k is in the reciprocal axes of the conventional cell."]}, "run_times": {"relaxation_and_ground_state": ["The learned potential PET-MAD, first guess at the structure, which DFT may not use (9 atoms): 11 s on 4 vCPUs (Intel Xeon).", "r²SCAN single point, 3 runs (9 atoms): from 5 s (48 k-points) to 21 s (294 k-points) on 4 vCPUs (Intel Xeon), summing to 39 s.", "r²SCAN relaxation (9 atoms, 81 k-points, 5 steps): 12 s on 4 vCPUs (AMD EPYC).", "r²SCAN single point with band energies, 3 runs (9 atoms, 81 k-points): from 11 s (bands at 15 k-points) to 14 s (bands at 51 k-points) on 4 vCPUs (Intel Xeon), summing to 36 s.", "r²SCAN+SOC single point with band energies (9 atoms, 48 k-points, bands at 11 k-points): 14 s on 4 vCPUs (Intel Xeon).", "Together these used 7.5 vCPU-minutes."]}}